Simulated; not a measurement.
{"formula": "K3PaF7", "space_group": "Cm", "property": "relaxed structure and formation energy", "method": {"name": "r²SCAN", "program": "dft", "known_error": "On compounds of Pa to Cm in our tests, with or without rVV10, it missed over 50 measured formation enthalpies by 0.07 to 0.08 eV per atom and 147 volumes by 2.2% on average. Its competing phases and elements may have used any of our builds. Put on one zero, their energies agreed within 0.13 meV per atom in nine of ten, but about one magnetic run in fifty ended in another state."}, "notes": ["A learned potential took the relaxation's first steps, and DFT finished it. No distortion of lower symmetry was looked for, except any that an order of spins or orbitals brings, so the crystal may be unstable against one.", "The values with spin–orbit coupling rest on a further run, with no atom moved and the spins started along c. All the others leave it out. With Pa to Cm we haven't tested the coupling's effect on the formation energy against measurement, and it can differ much between functionals and between programs.", "The hull is built from a list of measured and predicted phases of these elements, in the same method. Most of those were relaxed by a learned potential and then loosely by DFT, which in a few left the potential's cell as it was.", "In our tests the cohesive energies of Th to Cm missed by up to 1 eV per atom.", "A label such as K1 counts that element's sites, in the structure's order.", "The formation energy is relative to bcc K, tetragonal Pa and F₂ molecules.", "Our list of phases has no other structure of this formula, so none was compared.", "Few compounds of Pa have been made, so a missing competing phase is likelier than usual.", "A partly filled 5f shell has several states in r²SCAN, and a calculation can end in one that is up to 0.1 eV per atom above the lowest, with another gap and another ranking of the magnetic orders.", "The moments on protactinium are the spins alone, without the orbital moment, which opposes the spin and is usually as large or larger. The real moments on protactinium, and their order, may be quite different, or they may vanish.", "Protactinium has no stable isotope, so this crystal is radioactive.", "With spin–orbit coupling a gap in r²SCAN is usually too narrow, so it needn't be nearer the real one than the gap without.", "r²SCAN can choose the wrong magnetic order, or give one to a crystal that really has none."], "caution": "Some of these results are doubtful; see the notes after them.", "structure": {"cell": {"a": 8.736, "b": 8.314, "c": 7.159, "beta": 125.01}, "sites": [["K", "2a", 0, 0, 0], ["K", "4b", 0.0035, 0.2661, 0.5261], ["Pa", "2a", 0.4599, 0, 0.9925], ["F", "2a", 0.1362, 0, 0.758], ["F", "2a", 0.3626, 0, 0.2266], ["F", "2a", 0.6452, 0, 0.8688], ["F", "4b", 0.1341, 0.3066, 0.244], ["F", "4b", 0.3678, 0.2233, 0.7738]], "relaxed_in": "r²SCAN", "before_relaxation": {"source": "a calculated one from the Alexandria database", "space_group": "Cm", "cell": {"a": 8.843, "b": 8.492, "c": 7.243, "beta": 125.12}, "sites": [["K", "2a", 0, 0, 0], ["K", "4b", 0.0045, 0.2654, 0.5305], ["Pa", "2a", 0.4617, 0, 0.9974], ["F", "2a", 0.1389, 0, 0.7603], ["F", "2a", 0.3643, 0, 0.2292], ["F", "2a", 0.6462, 0, 0.8757], ["F", "4b", 0.1375, 0.312, 0.2494], ["F", "4b", 0.3709, 0.2211, 0.7821]]}}, "values": {"formation_energy_eV_per_atom": -3.577, "energy_above_hull_meV_per_atom": 8, "cohesive_energy_eV_per_atom": 4.95, "band_gap_eV": 1.39, "gap_is_direct": false, "least_direct_gap_eV": 1.4, "density_g_per_cm3": 3.75, "volume_Å3_per_atom": 19.36, "magnetic_order": "ferromagnetic", "kind_of_order_is_decided_in_this_method": false, "net_moment_μB_per_formula_unit": 1.0, "formation_energy_with_spin_orbit_eV_per_atom": -3.577, "band_gap_with_spin_orbit_eV": 1.19, "dimensions_of_bonding": 3, "is_polar": true, "nearest_neighbours_Å": {"Pa–F": 2.24, "K–F": 2.6}, "neighbours": {"K1": "7 F at 2.60 to 2.93 Å", "K2": "7 F at 2.60 to 2.85 Å", "Pa": "7 F at 2.24 to 2.32 Å", "F1, F2, F3 and F5": "1 Pa at 2.25 to 2.32 Å and 3 K at 2.60 to 2.80 Å", "F4": "1 Pa at 2.24 Å and 3 K (1 at 2.72, 1 at 2.85 and 1 at 2.93 Å)"}, "shortest_distances_of_other_pairs_Å": {"K–K": 3.89}, "lowest_mixture_of_other_formulas": [{"formula": "K2PaF6", "space_group": "Immm", "share_of_atoms": 0.545, "formation_energy_eV_per_atom": -3.727, "structure_is_by_analogy": true}, {"formula": "K5PaF9", "space_group": "Cmc2_1", "share_of_atoms": 0.455, "formation_energy_eV_per_atom": -3.414, "structure_is_by_analogy": true}], "energy_above_that_mixture_meV_per_atom": 8}, "notes_on_the_results": {"notes": ["The lowest orders that were compared lie within 1 meV per magnetic atom of each other, so in this method the crystal would order only below about 10 K, if at all, unless other pairs of spins couple more strongly.", "The magnetic order is undecided, since the lowest states are too close to rank with confidence.", "The band gap is indirect, from the zone-boundary point k = (0, 1, 0) to Γ. Both edges of the gap belong to the majority spin. The least direct gap within one spin lies at a point near k = (0, 0.57, 0). r²SCAN puts the filled 5f levels of protactinium too high and the empty ones too low, so the real gap may be much wider than r²SCAN's, as it was by 1.5 to 2 eV in our tests of three dioxides. Here k is in the reciprocal axes of the conventional cell."]}, "run_times": {"relaxation_and_ground_state": ["The learned potential PET-MAD, first guess at the structure, which DFT may not use (11 atoms): 12 s on 4 vCPUs (AMD EPYC).", "r²SCAN single point, 8 runs: from 11 s (11 atoms, 32 k-points, light settings) to 34 s (11 atoms, 45 k-points, spin-polarised) on 4 vCPUs, summing to 2.7 min.", "r²SCAN single point, 5 runs (spin-polarised): from 9 s (22 atoms, 24 k-points, light settings) to 39 s (22 atoms, 100 k-points) on 16 vCPUs, summing to 92 s.", "r²SCAN relaxation (11 atoms, 45 k-points, spin-polarised, 5 steps): 24 s on 16 vCPUs (Intel Xeon).", "r²SCAN single point with band energies, 2 runs (11 atoms, 200 k-points, spin-polarised): 36 s (bands at 36 k-points) and 53 s (bands at 107 k-points) on 16 vCPUs (Intel Xeon).", "r²SCAN single point with band energies (11 atoms, 32 k-points, bands at 18 k-points, spin-polarised): 17 s on 4 vCPUs (Intel Xeon).", "r²SCAN+SOC single point with band energies, 2 runs (11 atoms, 32 k-points): 17 s (bands at 18 k-points) and 32 s (with a search for the band edges over many further k-points) on 16 vCPUs (Intel Xeon).", "Together these used 81 vCPU-minutes."]}}